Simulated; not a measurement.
{"material": "amorphous Ge₀.₆Mg₀.₄O₁.₃₇N₀.₁₅ on GaN", "family": "amorphous insulators on GaN and silicon carbide", "design": {"channel": "GaN", "host": "Ge", "guest": "Mg", "share": 0.4, "nitrogen": 0.1}, "what": "one periodic stack of amorphous Ge₀.₆Mg₀.₄O₁.₃₇N₀.₁₅ and GaN(0001), with two interfaces", "formula": "Ga120Mg20Ge30H18N128O77", "method": "Quenched from the melt with the learned potential PET-MAD, and partly relaxed in r²SCAN with the channel's inner planes held. The barriers use this stack's line-up, HSE06 edges for the channel, and dielectric-dependent PBE0 edges for the vibrating glass. The channel is two mirrored halves, whose backs are capped with hydrogen and face each other across a gap.", "check_against_measurements": {"summary": "Barriers for holes were compared with 18 photoemission values from three groups, mostly of simple oxides on GaN. A change of insulator within one group's values was 0.63 eV off, against 1.03 eV for predicting no change, but among the metal oxides alone it was hardly better than predicting no change. Barriers for electrons failed the same check (1.6 eV off, no better than no change), and oxynitrides, the interface's own dipole and the other properties are unchecked.", "properties": {"barrier for holes": {"bar": "missed, with an error in a change of 0.63 eV, where 0.5 was allowed and predicting no change gives 1.03", "least_change_taken_as_resolved": "0.65 eV"}}, "failed": {"barrier for electrons": "an error in a change of 1.63 eV, against a bar of 0.50 and 1.60 for predicting no change"}}, "known_limit": "Against 12 measured cases on GaN and SiC, ten of this method's conduction edges were within about 0.8 eV, as often high as low. MgO's was about 3 eV too low, and that of an oxide of Al and Ti 1.5 eV too high. So a change in the barrier for electrons between insulators was no better than predicting none.", "caveats": ["By our own rule, a cell is partly crystallised if its cations' strongest Bragg peak is over half a perfect crystal's. Glassy ones have 0.15 to 0.4 of it, and some lie between.", "The hybrid's gaps of these glasses can miss those of real films by about 2 eV either way. Silica's is 9.9 eV against a measured 8.9 (Afanas'ev and Stesmans, 2000), and MgO's barriers on GaN are 2.3 eV for holes and 0.1 for electrons, against a measured 1.2 and 2.8 (Supardan and colleagues, 2019)."], "quench_ps": 13.8, "partly_crystallised": false, "strongest_bragg_peak_of_the_cations": 0.182, "barriers_ev": {"electrons": 1.141, "holes": 1.203}, "r2scan_gap_at_one_k_point_ev": 1.486, "largest_force_left_ev_angstrom": 0.069, "structure_from_learned_potential": {"lattice_angstrom": [[9.567, 5.524, 0.0], [-9.567, 5.524, 0.0], [0.0, 0.0, 47.666]], "sites_fractional": [["Ga", 0.0005, 0.4934, 0.5906], ["Ga", 0.1677, 0.8317, 0.5876], ["Ga", 0.0007, 0.9976, 0.5889], ["Ga", 0.1669, 0.3325, 0.5894], ["Ga", 0.3367, 0.6644, 0.5873], ["Ga", 0.3336, 0.1658, 0.5865], ["Ga", 0.5007, 0.4996, 0.5884], ["Ga", 0.6725, 0.835, 0.5885], ["Ga", 0.5009, 0.9955, 0.5859], ["Ga", 0.6678, 0.3299, 0.5872], ["Ga", 0.8333, 0.662, 0.5887], ["Ga", 0.8379, 0.1642, 0.5912], ["N", 0.1677, 0.664, 0.5761], ["N", 0.3328, 0.9975, 0.5741], ["N", 0.1658, 0.1627, 0.5753], ["N", 0.3339, 0.4978, 0.5746], ["N", 0.5044, 0.8315, 0.5743], ["N", 0.5017, 0.3335, 0.5749], ["N", 0.6701, 0.6665, 0.5752], ["N", 0.8367, 0.998, 0.5753], ["N", 0.67, 0.1637, 0.5753], ["N", 0.8342, 0.4971, 0.5756], ["N", 0.0001, 0.8306, 0.5754], ["N", 0.0001, 0.3298, 0.5749], ["Ga", 0.1662, 0.6655, 0.5346], ["Ga", 0.3329, 0.9995, 0.5334], ["Ga", 0.1659, 0.1663, 0.5342], ["Ga", 0.3329, 0.4991, 0.5341], ["Ga", 0.5008, 0.8328, 0.5336], ["Ga", 0.5006, 0.3341, 0.5339], ["Ga", 0.6673, 0.6668, 0.5343], ["Ga", 0.8338, 0.0004, 0.5345], ["Ga", 0.6685, 0.1666, 0.5343], ["Ga", 0.8341, 0.4999, 0.5345], ["Ga", 0.9997, 0.8333, 0.5342], ["Ga", 0.9997, 0.3326, 0.5347], ["N", 0.0, 0.5, 0.5207], ["N", 0.1667, 0.8333, 0.5207], ["N", 0.0, 0.0, 0.5207], ["N", 0.1667, 0.3333, 0.5207], ["N", 0.3333, 0.6667, 0.5207], ["N", 0.3333, 0.1667, 0.5207], ["N", 0.5, 0.5, 0.5207], ["N", 0.6667, 0.8333, 0.5207], ["N", 0.5, 0.0, 0.5207], ["N", 0.6667, 0.3333, 0.5207], ["N", 0.8333, 0.6667, 0.5207], ["N", 0.8333, 0.1667, 0.5207], ["Ga", 0.0, 0.5, 0.4797], ["Ga", 0.1667, 0.8333, 0.4797], ["Ga", 0.0, 0.0, 0.4797], ["Ga", 0.1667, 0.3333, 0.4797], ["Ga", 0.3333, 0.6667, 0.4797], ["Ga", 0.3333, 0.1667, 0.4797], ["Ga", 0.5, 0.5, 0.4797], ["Ga", 0.6667, 0.8333, 0.4797], ["Ga", 0.5, 0.0, 0.4797], ["Ga", 0.6667, 0.3333, 0.4797], ["Ga", 0.8333, 0.6667, 0.4797], ["Ga", 0.8333, 0.1667, 0.4797], ["N", 0.1667, 0.6667, 0.4662], ["N", 0.3333, 1.0, 0.4662], ["N", 0.1667, 0.1667, 0.4662], ["N", 0.3333, 0.5, 0.4662], ["N", 0.5, 0.8333, 0.4662], ["N", 0.5, 0.3333, 0.4662], ["N", 0.6667, 0.6667, 0.4662], ["N", 0.8333, 1.0, 0.4662], ["N", 0.6667, 0.1667, 0.4662], ["N", 0.8333, 0.5, 0.4662], ["N", 0.0, 0.8333, 0.4662], ["N", 1.0, 0.3333, 0.4662], ["Ga", 0.1667, 0.6667, 0.4252], ["Ga", 0.3333, 1.0, 0.4252], ["Ga", 0.1667, 0.1667, 0.4252], ["Ga", 0.3333, 0.5, 0.4252], ["Ga", 0.5, 0.8333, 0.4252], ["Ga", 0.5, 0.3333, 0.4252], ["Ga", 0.6667, 0.6667, 0.4252], ["Ga", 0.8333, 1.0, 0.4252], ["Ga", 0.6667, 0.1667, 0.4252], ["Ga", 0.8333, 0.5, 0.4252], ["Ga", 0.0, 0.8333, 0.4252], ["Ga", 1.0, 0.3333, 0.4252], ["N", 0.0, 0.5, 0.4117], ["N", 0.1667, 0.8333, 0.4117], ["N", 0.0, 0.0, 0.4117], ["N", 0.1667, 0.3333, 0.4117], ["N", 0.3333, 0.6667, 0.4117], ["N", 0.3333, 0.1667, 0.4117], ["N", 0.5, 0.5, 0.4117], ["N", 0.6667, 0.8333, 0.4117], ["N", 0.5, 0.0, 0.4117], ["N", 0.6667, 0.3333, 0.4117], ["N", 0.8333, 0.6667, 0.4117], ["N", 0.8333, 0.1667, 0.4117], ["Ga", 0.0, 0.5, 0.3707], ["Ga", 0.1667, 0.8333, 0.3707], ["Ga", 0.0, 0.0, 0.3707], ["Ga", 0.1667, 0.3333, 0.3707], ["Ga", 0.3333, 0.6667, 0.3707], ["Ga", 0.3333, 0.1667, 0.3707], ["Ga", 0.5, 0.5, 0.3707], ["Ga", 0.6667, 0.8333, 0.3707], ["Ga", 0.5, 0.0, 0.3707], ["Ga", 0.6667, 0.3333, 0.3707], ["Ga", 0.8333, 0.6667, 0.3707], ["Ga", 0.8333, 0.1667, 0.3707], ["N", 0.1667, 0.6667, 0.3573], ["N", 0.3333, 1.0, 0.3573], ["N", 0.1667, 0.1667, 0.3573], ["N", 0.3333, 0.5, 0.3573], ["N", 0.5, 0.8333, 0.3573], ["N", 0.5, 0.3333, 0.3573], ["N", 0.6667, 0.6667, 0.3573], ["N", 0.8333, 1.0, 0.3573], ["N", 0.6667, 0.1667, 0.3573], ["N", 0.8333, 0.5, 0.3573], ["N", 0.0, 0.8333, 0.3573], ["N", 1.0, 0.3333, 0.3573], ["H", 0.3333, 1.0, 0.3359], ["H", 0.1667, 0.1667, 0.3359], ["H", 0.3333, 0.5, 0.3359], ["H", 0.5, 0.8333, 0.3359], ["H", 0.6667, 0.6667, 0.3359], ["H", 0.6667, 0.1667, 0.3359], ["H", 0.8333, 0.5, 0.3359], ["H", 0.0, 0.8333, 0.3359], ["H", 1.0, 0.3333, 0.3359], ["Ga", 0.0001, 0.5089, 0.0002], ["Ga", 0.1682, 0.8418, 0.997], ["Ga", 0.0033, 0.0107, 0.0007], ["Ga", 0.1677, 0.3391, 0.0033], ["Ga", 0.3377, 0.6721, 0.0007], ["Ga", 0.3345, 0.1735, 0.0011], ["Ga", 0.5076, 0.5059, 0.9996], ["Ga", 0.6729, 0.8413, 0.9984], ["Ga", 0.5, 0.008, 0.0027], ["Ga", 0.671, 0.3436, 0.0015], ["Ga", 0.8418, 0.6813, 0.9965], ["Ga", 0.8309, 0.1715, 0.0017], ["N", 0.1699, 0.6756, 0.0126], ["N", 0.3301, 0.0039, 0.0136], ["N", 0.1694, 0.1745, 0.0146], ["N", 0.3379, 0.5046, 0.0138], ["N", 0.5047, 0.84, 0.0123], ["N", 0.5013, 0.3363, 0.014], ["N", 0.6737, 0.6769, 0.0131], ["N", 0.8351, 0.0067, 0.0137], ["N", 0.6677, 0.1734, 0.0153], ["N", 0.8382, 0.5137, 0.013], ["N", 0.0061, 0.8444, 0.0128], ["N", 0.9991, 0.3405, 0.0132], ["Ga", 0.1672, 0.6687, 0.0539], ["Ga", 0.3315, 0.9995, 0.0545], ["Ga", 0.1669, 0.1669, 0.0553], ["Ga", 0.3352, 0.501, 0.0547], ["Ga", 0.5016, 0.8339, 0.0541], ["Ga", 0.5002, 0.3338, 0.0547], ["Ga", 0.6686, 0.6683, 0.0537], ["Ga", 0.8331, 0.9999, 0.0545], ["Ga", 0.6669, 0.1677, 0.0554], ["Ga", 0.8342, 0.5029, 0.0541], ["Ga", 0.0006, 0.8338, 0.0537], ["Ga", 0.9994, 0.3344, 0.0548], ["N", 0.0, 0.5, 0.0679], ["N", 0.1667, 0.8333, 0.0679], ["N", 0.0, 0.0, 0.0679], ["N", 0.1667, 0.3333, 0.0679], ["N", 0.3333, 0.6667, 0.0679], ["N", 0.3333, 0.1667, 0.0679], ["N", 0.5, 0.5, 0.0679], ["N", 0.6667, 0.8333, 0.0679], ["N", 0.5, 0.0, 0.0679], ["N", 0.6667, 0.3333, 0.0679], ["N", 0.8333, 0.6667, 0.0679], ["N", 0.8333, 0.1667, 0.0679], ["Ga", 0.0, 0.5, 0.109], ["Ga", 0.1667, 0.8333, 0.109], ["Ga", 0.0, 0.0, 0.109], ["Ga", 0.1667, 0.3333, 0.109], ["Ga", 0.3333, 0.6667, 0.109], ["Ga", 0.3333, 0.1667, 0.109], ["Ga", 0.5, 0.5, 0.109], ["Ga", 0.6667, 0.8333, 0.109], ["Ga", 0.5, 0.0, 0.109], ["Ga", 0.6667, 0.3333, 0.109], ["Ga", 0.8333, 0.6667, 0.109], ["Ga", 0.8333, 0.1667, 0.109], ["N", 0.1667, 0.6667, 0.1224], ["N", 0.3333, 1.0, 0.1224], ["N", 0.1667, 0.1667, 0.1224], ["N", 0.3333, 0.5, 0.1224], ["N", 0.5, 0.8333, 0.1224], ["N", 0.5, 0.3333, 0.1224], ["N", 0.6667, 0.6667, 0.1224], ["N", 0.8333, 1.0, 0.1224], ["N", 0.6667, 0.1667, 0.1224], ["N", 0.8333, 0.5, 0.1224], ["N", 0.0, 0.8333, 0.1224], ["N", 1.0, 0.3333, 0.1224], ["Ga", 0.1667, 0.6667, 0.1635], ["Ga", 0.3333, 1.0, 0.1635], ["Ga", 0.1667, 0.1667, 0.1635], ["Ga", 0.3333, 0.5, 0.1635], ["Ga", 0.5, 0.8333, 0.1635], ["Ga", 0.5, 0.3333, 0.1635], ["Ga", 0.6667, 0.6667, 0.1635], ["Ga", 0.8333, 1.0, 0.1635], ["Ga", 0.6667, 0.1667, 0.1635], ["Ga", 0.8333, 0.5, 0.1635], ["Ga", 0.0, 0.8333, 0.1635], ["Ga", 1.0, 0.3333, 0.1635], ["N", 0.0, 0.5, 0.1769], ["N", 0.1667, 0.8333, 0.1769], ["N", 0.0, 0.0, 0.1769], ["N", 0.1667, 0.3333, 0.1769], ["N", 0.3333, 0.6667, 0.1769], ["N", 0.3333, 0.1667, 0.1769], ["N", 0.5, 0.5, 0.1769], ["N", 0.6667, 0.8333, 0.1769], ["N", 0.5, 0.0, 0.1769], ["N", 0.6667, 0.3333, 0.1769], ["N", 0.8333, 0.6667, 0.1769], ["N", 0.8333, 0.1667, 0.1769], ["Ga", 0.0, 0.5, 0.2179], ["Ga", 0.1667, 0.8333, 0.2179], ["Ga", 0.0, 0.0, 0.2179], ["Ga", 0.1667, 0.3333, 0.2179], ["Ga", 0.3333, 0.6667, 0.2179], ["Ga", 0.3333, 0.1667, 0.2179], ["Ga", 0.5, 0.5, 0.2179], ["Ga", 0.6667, 0.8333, 0.2179], ["Ga", 0.5, 0.0, 0.2179], ["Ga", 0.6667, 0.3333, 0.2179], ["Ga", 0.8333, 0.6667, 0.2179], ["Ga", 0.8333, 0.1667, 0.2179], ["N", 0.1667, 0.6667, 0.2314], ["N", 0.3333, 1.0, 0.2314], ["N", 0.1667, 0.1667, 0.2314], ["N", 0.3333, 0.5, 0.2314], ["N", 0.5, 0.8333, 0.2314], ["N", 0.5, 0.3333, 0.2314], ["N", 0.6667, 0.6667, 0.2314], ["N", 0.8333, 1.0, 0.2314], ["N", 0.6667, 0.1667, 0.2314], ["N", 0.8333, 0.5, 0.2314], ["N", 0.0, 0.8333, 0.2314], ["N", 1.0, 0.3333, 0.2314], ["H", 0.3333, 1.0, 0.2528], ["H", 0.1667, 0.1667, 0.2528], ["H", 0.3333, 0.5, 0.2528], ["H", 0.5, 0.8333, 0.2528], ["H", 0.6667, 0.6667, 0.2528], ["H", 0.6667, 0.1667, 0.2528], ["H", 0.8333, 0.5, 0.2528], ["H", 0.0, 0.8333, 0.2528], ["H", 1.0, 0.3333, 0.2528], ["O", 0.731, 0.658, 0.7128], ["O", 0.3627, 0.0868, 0.9024], ["Ge", 0.6987, 0.6881, 0.9464], ["Mg", 0.0325, 0.9095, 0.9373], ["O", 0.4977, 0.0469, 0.965], ["O", 0.8599, 0.6621, 0.628], ["Mg", 0.0026, 0.3109, 0.6473], ["O", 0.475, 0.1081, 0.672], ["Ge", 0.5471, 0.3941, 0.8371], ["O", 0.9741, 0.6985, 0.7344], ["O", 0.2831, 0.732, 0.6813], ["Mg", 0.8517, 0.0387, 0.9406], ["O", 0.8582, 0.845, 0.8713], ["O", 0.0751, 0.7, 0.7865], ["O", 0.0504, 0.1886, 0.6739], ["O", 0.5675, 0.4373, 0.7517], ["O", 0.9015, 0.3366, 0.8634], ["N", 0.0411, 0.0679, 0.7306], ["O", 0.6867, 0.1222, 0.8167], ["Mg", 0.8138, 0.2096, 0.7771], ["Ge", 0.8889, 0.9744, 0.7878], ["O", 0.0413, 0.7996, 0.9021], ["Ge", 0.8985, 0.4057, 0.7058], ["O", 0.7102, 0.3412, 0.9643], ["Ge", 0.5229, 0.0513, 0.7986], ["O", 0.2451, 0.6815, 0.7476], ["O", 0.9954, 0.8243, 0.6779], ["Mg", 0.8337, 0.0009, 0.6545], ["O", 0.3275, 0.647, 0.9622], ["O", 0.511, 0.5282, 0.6265], ["O", 0.3769, 0.026, 0.8141], ["O", 0.6134, 0.1268, 0.9167], ["Mg", 0.7142, 0.656, 0.7536], ["Mg", 0.2491, 0.1618, 0.8839], ["O", 0.4047, 0.6998, 0.8177], ["O", 0.1123, 0.0881, 0.9158], ["O", 0.4352, 0.3161, 0.8096], ["O", 0.2375, 0.3947, 0.8262], ["N", 0.5642, 0.575, 0.8383], ["O", 0.6236, 0.1816, 0.8651], ["O", 0.8906, 0.5445, 0.6862], ["O", 0.4724, 0.9943, 0.6245], ["O", 0.593, 0.3501, 0.9164], ["O", 0.139, 0.2938, 0.8781], ["Ge", 0.0018, 0.816, 0.6413], ["Ge", 0.135, 0.7503, 0.7519], ["N", 0.3282, 0.3568, 0.9184], ["O", 0.8575, 0.1203, 0.9028], ["Ge", 0.5151, 0.6765, 0.639], ["O", 0.1677, 0.8562, 0.9572], ["O", 0.0302, 0.5243, 0.96], ["Ge", 0.5303, 0.2151, 0.8912], ["O", 0.5501, 0.6365, 0.7779], ["Mg", 0.3889, 0.388, 0.7752], ["Ge", 0.8459, 0.0019, 0.7262], ["Mg", 0.087, 0.3505, 0.8004], ["O", 0.8565, 0.3065, 0.6761], ["Ge", 0.1402, 0.0308, 0.7572], ["Mg", 0.3401, 0.0207, 0.941], ["O", 0.3465, 0.1672, 0.626], ["Ge", 0.4259, 0.7484, 0.6983], ["O", 0.2686, 0.1821, 0.772], ["Ge", 0.3752, 0.5534, 0.8348], ["O", 0.7961, 0.6602, 0.7928], ["O", 0.1498, 0.0217, 0.8547], ["O", 0.3775, 0.5765, 0.8734], ["O", 0.6442, 0.8859, 0.8687], ["Ge", 0.7822, 0.2965, 0.8341], ["Ge", 0.1939, 0.2108, 0.9429], ["Mg", 0.6645, 0.0528, 0.8859], ["Ge", 0.8932, 0.6902, 0.702], ["O", 0.9831, 0.4641, 0.6278], ["O", 0.6216, 0.2016, 0.7724], ["Ge", 0.1755, 0.5085, 0.95], ["N", 0.5596, 0.5218, 0.9627], ["O", 0.1638, 0.5054, 0.9136], ["Mg", 0.3166, 0.8193, 0.6457], ["Ge", 0.2248, 0.4968, 0.7351], ["O", 0.5103, 0.9269, 0.7743], ["Ge", 0.1409, 0.1973, 0.7043], ["O", 0.713, 0.4118, 0.8325], ["O", 0.0068, 0.9749, 0.6299], ["O", 0.4526, 0.2977, 0.867], ["O", 0.2582, 0.3673, 0.7163], ["O", 0.2204, 0.9322, 0.7465], ["Mg", 0.8248, 0.4402, 0.6491], ["Ge", 0.5177, 0.4515, 0.927], ["Mg", 0.2685, 0.1171, 0.8138], ["O", 0.1659, 0.3175, 0.6266], ["Mg", 0.5768, 0.0319, 0.7382], ["O", 0.8055, 0.941, 0.693], ["N", 0.6246, 0.6253, 0.9121], ["Ge", 0.4932, 0.1537, 0.6371], ["O", 0.6708, 0.8303, 0.6284], ["O", 0.8506, 0.1425, 0.6282], ["N", 0.7592, 0.8719, 0.8145], ["O", 0.7862, 0.1126, 0.7393], ["O", 0.5393, 0.3861, 0.6878], ["O", 0.018, 0.0576, 0.9624], ["Mg", 0.4128, 0.7179, 0.7769], ["Ge", 0.6603, 0.1793, 0.9508], ["Mg", 0.1841, 0.1742, 0.646], ["O", 0.5052, 0.6691, 0.6755], ["O", 0.7043, 0.8497, 0.9586], ["O", 0.8, 0.8795, 0.756], ["O", 0.4959, 0.1691, 0.7257], ["N", 0.0387, 0.9432, 0.7904], ["O", 0.6479, 0.3063, 0.627], ["Ge", 0.7979, 0.9347, 0.85], ["O", 0.1534, 0.3402, 0.9622], ["Ge", 0.4399, 0.213, 0.6942], ["O", 0.9912, 0.74, 0.8394], ["Mg", 0.0072, 0.6681, 0.9369], ["Mg", 0.5255, 0.5393, 0.7026], ["Ge", 0.656, 0.6855, 0.8079], ["Mg", 0.5974, 0.6917, 0.8772], ["Ge", 0.9787, 0.7625, 0.8036], ["O", 0.9104, 0.3579, 0.8063], ["O", 0.5455, 0.9065, 0.7096], ["O", 0.92, 0.1108, 0.8462], ["O", 0.7905, 0.38, 0.7352], ["Ge", 0.6162, 0.3141, 0.7466], ["O", 0.4064, 0.6191, 0.7244], ["O", 0.794, 0.1469, 0.9629], ["Ge", 0.9586, 0.2239, 0.875], ["O", 0.2605, 0.1517, 0.6871], ["O", 0.954, 0.1517, 0.7864], ["O", 0.3725, 0.6934, 0.6259], ["Ge", 0.263, 0.444, 0.896], ["O", 0.1592, 0.8316, 0.6279], ["O", 0.3108, 0.1725, 0.9617], ["N", 0.8719, 0.721, 0.9566], ["O", 0.2403, 0.4545, 0.7699], ["Ge", 0.027, 0.857, 0.8681], ["O", 0.0561, 0.4397, 0.721]]}, "structure_after_r2scan": {"lattice_angstrom": [[9.567, 5.524, 0.0], [-9.567, 5.524, 0.0], [0.0, 0.0, 47.666]], "sites_fractional": [["Ga", 0.998, 0.4909, 0.5906], ["Ga", 0.1657, 0.8297, 0.5878], ["Ga", 0.9987, 0.9948, 0.5888], ["Ga", 0.1652, 0.3305, 0.5896], ["Ga", 0.3349, 0.6626, 0.5874], ["Ga", 0.3313, 0.1638, 0.5866], ["Ga", 0.499, 0.4978, 0.5886], ["Ga", 0.6704, 0.8329, 0.589], ["Ga", 0.4991, 0.9932, 0.5863], ["Ga", 0.6651, 0.3269, 0.5876], ["Ga", 0.8311, 0.6595, 0.5885], ["Ga", 0.8358, 0.1617, 0.5909], ["N", 0.1659, 0.6623, 0.5762], ["N", 0.3311, 0.9957, 0.5742], ["N", 0.164, 0.1608, 0.5753], ["N", 0.3323, 0.496, 0.5747], ["N", 0.503, 0.8299, 0.5744], ["N", 0.4998, 0.3316, 0.5751], ["N", 0.6682, 0.6648, 0.5753], ["N", 0.8348, 0.9953, 0.5753], ["N", 0.6676, 0.1614, 0.5753], ["N", 0.8315, 0.4941, 0.5756], ["N", 0.9985, 0.8282, 0.5753], ["N", 0.9987, 0.3279, 0.5749], ["Ga", 0.166, 0.6653, 0.5347], ["Ga", 0.3328, 0.9994, 0.5336], ["Ga", 0.1657, 0.1663, 0.5343], ["Ga", 0.3327, 0.4989, 0.5342], ["Ga", 0.5009, 0.8328, 0.5338], ["Ga", 0.5004, 0.3339, 0.534], ["Ga", 0.6671, 0.6668, 0.5344], ["Ga", 0.8335, 0.9999, 0.5345], ["Ga", 0.668, 0.1663, 0.5343], ["Ga", 0.8337, 0.4994, 0.5345], ["Ga", 0.9996, 0.833, 0.5342], ["Ga", 0.9997, 0.3325, 0.5347], ["N", 0.0, 0.5, 0.5207], ["N", 0.1667, 0.8333, 0.5207], ["N", 0.0, 0.0, 0.5207], ["N", 0.1667, 0.3333, 0.5207], ["N", 0.3333, 0.6667, 0.5207], ["N", 0.3333, 0.1667, 0.5207], ["N", 0.5, 0.5, 0.5207], ["N", 0.6667, 0.8333, 0.5207], ["N", 0.5, 0.0, 0.5207], ["N", 0.6667, 0.3333, 0.5207], ["N", 0.8333, 0.6667, 0.5207], ["N", 0.8333, 0.1667, 0.5207], ["Ga", 0.0, 0.5, 0.4797], ["Ga", 0.1667, 0.8333, 0.4797], ["Ga", 0.0, 0.0, 0.4797], ["Ga", 0.1667, 0.3333, 0.4797], ["Ga", 0.3333, 0.6667, 0.4797], ["Ga", 0.3333, 0.1667, 0.4797], ["Ga", 0.5, 0.5, 0.4797], ["Ga", 0.6667, 0.8333, 0.4797], ["Ga", 0.5, 0.0, 0.4797], ["Ga", 0.6667, 0.3333, 0.4797], ["Ga", 0.8333, 0.6667, 0.4797], ["Ga", 0.8333, 0.1667, 0.4797], ["N", 0.1667, 0.6667, 0.4662], ["N", 0.3333, 1.0, 0.4662], ["N", 0.1667, 0.1667, 0.4662], ["N", 0.3333, 0.5, 0.4662], ["N", 0.5, 0.8333, 0.4662], ["N", 0.5, 0.3333, 0.4662], ["N", 0.6667, 0.6667, 0.4662], ["N", 0.8333, 1.0, 0.4662], ["N", 0.6667, 0.1667, 0.4662], ["N", 0.8333, 0.5, 0.4662], ["N", 0.0, 0.8333, 0.4662], ["N", 1.0, 0.3333, 0.4662], ["Ga", 0.1667, 0.6667, 0.4252], ["Ga", 0.3333, 1.0, 0.4252], ["Ga", 0.1667, 0.1667, 0.4252], ["Ga", 0.3333, 0.5, 0.4252], ["Ga", 0.5, 0.8333, 0.4252], ["Ga", 0.5, 0.3333, 0.4252], ["Ga", 0.6667, 0.6667, 0.4252], ["Ga", 0.8333, 1.0, 0.4252], ["Ga", 0.6667, 0.1667, 0.4252], ["Ga", 0.8333, 0.5, 0.4252], ["Ga", 0.0, 0.8333, 0.4252], ["Ga", 1.0, 0.3333, 0.4252], ["N", 0.0, 0.5, 0.4117], ["N", 0.1667, 0.8333, 0.4117], ["N", 0.0, 0.0, 0.4117], ["N", 0.1667, 0.3333, 0.4117], ["N", 0.3333, 0.6667, 0.4117], ["N", 0.3333, 0.1667, 0.4117], ["N", 0.5, 0.5, 0.4117], ["N", 0.6667, 0.8333, 0.4117], ["N", 0.5, 0.0, 0.4117], ["N", 0.6667, 0.3333, 0.4117], ["N", 0.8333, 0.6667, 0.4117], ["N", 0.8333, 0.1667, 0.4117], ["Ga", 0.0, 0.5, 0.3707], ["Ga", 0.1667, 0.8333, 0.3707], ["Ga", 0.0, 0.0, 0.3707], ["Ga", 0.1667, 0.3333, 0.3707], ["Ga", 0.3333, 0.6667, 0.3707], ["Ga", 0.3333, 0.1667, 0.3707], ["Ga", 0.5, 0.5, 0.3707], ["Ga", 0.6667, 0.8333, 0.3707], ["Ga", 0.5, 0.0, 0.3707], ["Ga", 0.6667, 0.3333, 0.3707], ["Ga", 0.8333, 0.6667, 0.3707], ["Ga", 0.8333, 0.1667, 0.3707], ["N", 0.1667, 0.6667, 0.3573], ["N", 0.3333, 1.0, 0.3573], ["N", 0.1667, 0.1667, 0.3573], ["N", 0.3333, 0.5, 0.3573], ["N", 0.5, 0.8333, 0.3573], ["N", 0.5, 0.3333, 0.3573], ["N", 0.6667, 0.6667, 0.3573], ["N", 0.8333, 1.0, 0.3573], ["N", 0.6667, 0.1667, 0.3573], ["N", 0.8333, 0.5, 0.3573], ["N", 0.0, 0.8333, 0.3573], ["N", 1.0, 0.3333, 0.3573], ["H", 0.3333, 1.0, 0.3359], ["H", 0.1667, 0.1667, 0.3359], ["H", 0.3333, 0.5, 0.3359], ["H", 0.5, 0.8333, 0.3359], ["H", 0.6667, 0.6667, 0.3359], ["H", 0.6667, 0.1667, 0.3359], ["H", 0.8333, 0.5, 0.3359], ["H", 0.0, 0.8333, 0.3359], ["H", 1.0, 0.3333, 0.3359], ["Ga", 0.9987, 0.506, 0.0001], ["Ga", 0.166, 0.8384, 0.9968], ["Ga", 0.0016, 0.008, 0.0008], ["Ga", 0.1665, 0.3363, 0.0032], ["Ga", 0.3353, 0.6687, 0.0003], ["Ga", 0.3329, 0.1705, 0.0011], ["Ga", 0.5054, 0.5023, 0.9996], ["Ga", 0.671, 0.8378, 0.9986], ["Ga", 0.4984, 0.0051, 0.0026], ["Ga", 0.6691, 0.3409, 0.0012], ["Ga", 0.8395, 0.678, 0.9965], ["Ga", 0.8295, 0.169, 0.0016], ["N", 0.1682, 0.6728, 0.0125], ["N", 0.3288, 0.0012, 0.0135], ["N", 0.168, 0.172, 0.0147], ["N", 0.3362, 0.5022, 0.0138], ["N", 0.5025, 0.8367, 0.0122], ["N", 0.4997, 0.3333, 0.0141], ["N", 0.6716, 0.6737, 0.0132], ["N", 0.8334, 0.0043, 0.0137], ["N", 0.6664, 0.1709, 0.0152], ["N", 0.8366, 0.5105, 0.0129], ["N", 0.0042, 0.8415, 0.0127], ["N", 0.9982, 0.338, 0.0133], ["Ga", 0.167, 0.6685, 0.0538], ["Ga", 0.3313, 0.9993, 0.0544], ["Ga", 0.1668, 0.1667, 0.0552], ["Ga", 0.3349, 0.5008, 0.0546], ["Ga", 0.5011, 0.8334, 0.0541], ["Ga", 0.4999, 0.3334, 0.0546], ["Ga", 0.6684, 0.668, 0.0537], ["Ga", 0.8329, 0.9997, 0.0545], ["Ga", 0.6667, 0.1675, 0.0553], ["Ga", 0.834, 0.5025, 0.054], ["Ga", 0.0004, 0.8336, 0.0536], ["Ga", 0.9992, 0.3342, 0.0547], ["N", 0.0, 0.5, 0.0679], ["N", 0.1667, 0.8333, 0.0679], ["N", 0.0, 0.0, 0.0679], ["N", 0.1667, 0.3333, 0.0679], ["N", 0.3333, 0.6667, 0.0679], ["N", 0.3333, 0.1667, 0.0679], ["N", 0.5, 0.5, 0.0679], ["N", 0.6667, 0.8333, 0.0679], ["N", 0.5, 0.0, 0.0679], ["N", 0.6667, 0.3333, 0.0679], ["N", 0.8333, 0.6667, 0.0679], ["N", 0.8333, 0.1667, 0.0679], ["Ga", 0.0, 0.5, 0.109], ["Ga", 0.1667, 0.8333, 0.109], ["Ga", 0.0, 0.0, 0.109], ["Ga", 0.1667, 0.3333, 0.109], ["Ga", 0.3333, 0.6667, 0.109], ["Ga", 0.3333, 0.1667, 0.109], ["Ga", 0.5, 0.5, 0.109], ["Ga", 0.6667, 0.8333, 0.109], ["Ga", 0.5, 0.0, 0.109], ["Ga", 0.6667, 0.3333, 0.109], ["Ga", 0.8333, 0.6667, 0.109], ["Ga", 0.8333, 0.1667, 0.109], ["N", 0.1667, 0.6667, 0.1224], ["N", 0.3333, 1.0, 0.1224], ["N", 0.1667, 0.1667, 0.1224], ["N", 0.3333, 0.5, 0.1224], ["N", 0.5, 0.8333, 0.1224], ["N", 0.5, 0.3333, 0.1224], ["N", 0.6667, 0.6667, 0.1224], ["N", 0.8333, 1.0, 0.1224], ["N", 0.6667, 0.1667, 0.1224], ["N", 0.8333, 0.5, 0.1224], ["N", 0.0, 0.8333, 0.1224], ["N", 1.0, 0.3333, 0.1224], ["Ga", 0.1667, 0.6667, 0.1635], ["Ga", 0.3333, 1.0, 0.1635], ["Ga", 0.1667, 0.1667, 0.1635], ["Ga", 0.3333, 0.5, 0.1635], ["Ga", 0.5, 0.8333, 0.1635], ["Ga", 0.5, 0.3333, 0.1635], ["Ga", 0.6667, 0.6667, 0.1635], ["Ga", 0.8333, 1.0, 0.1635], ["Ga", 0.6667, 0.1667, 0.1635], ["Ga", 0.8333, 0.5, 0.1635], ["Ga", 0.0, 0.8333, 0.1635], ["Ga", 1.0, 0.3333, 0.1635], ["N", 0.0, 0.5, 0.1769], ["N", 0.1667, 0.8333, 0.1769], ["N", 0.0, 0.0, 0.1769], ["N", 0.1667, 0.3333, 0.1769], ["N", 0.3333, 0.6667, 0.1769], ["N", 0.3333, 0.1667, 0.1769], ["N", 0.5, 0.5, 0.1769], ["N", 0.6667, 0.8333, 0.1769], ["N", 0.5, 0.0, 0.1769], ["N", 0.6667, 0.3333, 0.1769], ["N", 0.8333, 0.6667, 0.1769], ["N", 0.8333, 0.1667, 0.1769], ["Ga", 0.0, 0.5, 0.2179], ["Ga", 0.1667, 0.8333, 0.2179], ["Ga", 0.0, 0.0, 0.2179], ["Ga", 0.1667, 0.3333, 0.2179], ["Ga", 0.3333, 0.6667, 0.2179], ["Ga", 0.3333, 0.1667, 0.2179], ["Ga", 0.5, 0.5, 0.2179], ["Ga", 0.6667, 0.8333, 0.2179], ["Ga", 0.5, 0.0, 0.2179], ["Ga", 0.6667, 0.3333, 0.2179], ["Ga", 0.8333, 0.6667, 0.2179], ["Ga", 0.8333, 0.1667, 0.2179], ["N", 0.1667, 0.6667, 0.2314], ["N", 0.3333, 1.0, 0.2314], ["N", 0.1667, 0.1667, 0.2314], ["N", 0.3333, 0.5, 0.2314], ["N", 0.5, 0.8333, 0.2314], ["N", 0.5, 0.3333, 0.2314], ["N", 0.6667, 0.6667, 0.2314], ["N", 0.8333, 1.0, 0.2314], ["N", 0.6667, 0.1667, 0.2314], ["N", 0.8333, 0.5, 0.2314], ["N", 0.0, 0.8333, 0.2314], ["N", 1.0, 0.3333, 0.2314], ["H", 0.3333, 1.0, 0.2528], ["H", 0.1667, 0.1667, 0.2528], ["H", 0.3333, 0.5, 0.2528], ["H", 0.5, 0.8333, 0.2528], ["H", 0.6667, 0.6667, 0.2528], ["H", 0.6667, 0.1667, 0.2528], ["H", 0.8333, 0.5, 0.2528], ["H", 0.0, 0.8333, 0.2528], ["H", 1.0, 0.3333, 0.2528], ["O", 0.7153, 0.6476, 0.7124], ["O", 0.3585, 0.079, 0.9027], ["Ge", 0.6919, 0.6809, 0.9464], ["Mg", 0.0267, 0.8988, 0.9374], ["O", 0.4954, 0.0396, 0.9648], ["O", 0.8541, 0.6578, 0.6277], ["Mg", 0.9956, 0.3055, 0.647], ["O", 0.4586, 0.0972, 0.6723], ["Ge", 0.5394, 0.383, 0.8367], ["O", 0.9588, 0.6892, 0.734], ["O", 0.2659, 0.7139, 0.681], ["Mg", 0.8453, 0.0307, 0.9408], ["O", 0.8454, 0.8333, 0.8712], ["O", 0.0603, 0.6874, 0.7858], ["O", 0.0296, 0.1702, 0.6727], ["O", 0.545, 0.4254, 0.7506], ["O", 0.89, 0.3235, 0.8642], ["N", 0.0206, 0.053, 0.7305], ["O", 0.6712, 0.1118, 0.8163], ["Mg", 0.7963, 0.1979, 0.7773], ["Ge", 0.8696, 0.9596, 0.7875], ["O", 0.0286, 0.7858, 0.9017], ["Ge", 0.8803, 0.3947, 0.7062], ["O", 0.7025, 0.3358, 0.9639], ["Ge", 0.5055, 0.0388, 0.799], ["O", 0.2315, 0.6728, 0.7466], ["O", 0.9825, 0.8157, 0.6778], ["Mg", 0.8275, 0.0015, 0.6557], ["O", 0.3216, 0.64, 0.9619], ["O", 0.5057, 0.5236, 0.6266], ["O", 0.3586, 0.0111, 0.8147], ["O", 0.6126, 0.126, 0.9164], ["Mg", 0.6934, 0.6429, 0.7533], ["Mg", 0.2399, 0.1453, 0.8836], ["O", 0.376, 0.6774, 0.8183], ["O", 0.1077, 0.0768, 0.916], ["O", 0.4366, 0.3033, 0.8082], ["O", 0.233, 0.3712, 0.8237], ["N", 0.5501, 0.5605, 0.8381], ["O", 0.6119, 0.1691, 0.8647], ["O", 0.874, 0.534, 0.6862], ["O", 0.4669, 0.9891, 0.6249], ["O", 0.5888, 0.3479, 0.9152], ["O", 0.1271, 0.2791, 0.8777], ["Ge", 0.9953, 0.8104, 0.6413], ["Ge", 0.1199, 0.7401, 0.7512], ["N", 0.3198, 0.3456, 0.9186], ["O", 0.8459, 0.1034, 0.9027], ["Ge", 0.5102, 0.6721, 0.6394], ["O", 0.1633, 0.8502, 0.9573], ["O", 0.0247, 0.5172, 0.96], ["Ge", 0.5237, 0.2091, 0.8908], ["O", 0.5311, 0.6212, 0.7787], ["Mg", 0.372, 0.3786, 0.7766], ["Ge", 0.8244, 0.989, 0.7265], ["Mg", 0.0729, 0.3332, 0.7998], ["O", 0.8495, 0.2996, 0.6761], ["Ge", 0.1222, 0.0195, 0.7574], ["Mg", 0.3359, 0.0129, 0.9411], ["O", 0.34, 0.1623, 0.6261], ["Ge", 0.4095, 0.7345, 0.6986], ["O", 0.2479, 0.1718, 0.7728], ["Ge", 0.36, 0.5341, 0.8344], ["O", 0.7799, 0.6453, 0.7922], ["O", 0.1369, 0.0066, 0.8548], ["O", 0.3628, 0.5576, 0.8728], ["O", 0.6292, 0.872, 0.8685], ["Ge", 0.7706, 0.2846, 0.8345], ["Ge", 0.1875, 0.2004, 0.943], ["Mg", 0.6502, 0.0387, 0.8859], ["Ge", 0.8779, 0.6807, 0.7017], ["O", 0.9763, 0.4583, 0.6276], ["O", 0.602, 0.1879, 0.7721], ["Ge", 0.1696, 0.5002, 0.9498], ["N", 0.554, 0.5144, 0.9626], ["O", 0.1532, 0.4912, 0.9135], ["Mg", 0.3095, 0.8123, 0.6463], ["Ge", 0.2055, 0.4848, 0.7347], ["O", 0.4915, 0.9127, 0.775], ["Ge", 0.1173, 0.1808, 0.7038], ["O", 0.7081, 0.4056, 0.8345], ["O", 0.0042, 0.9697, 0.6294], ["O", 0.4412, 0.2855, 0.8664], ["O", 0.2288, 0.3542, 0.7144], ["O", 0.2042, 0.9226, 0.7464], ["Mg", 0.8183, 0.4331, 0.6491], ["Ge", 0.5099, 0.4442, 0.9269], ["Mg", 0.2594, 0.1113, 0.8138], ["O", 0.1602, 0.3125, 0.6268], ["Mg", 0.5551, 0.0188, 0.7387], ["O", 0.7846, 0.9295, 0.6932], ["N", 0.6146, 0.6191, 0.9123], ["Ge", 0.4856, 0.1477, 0.6376], ["O", 0.6661, 0.8258, 0.6287], ["O", 0.8442, 0.1384, 0.6278], ["N", 0.7423, 0.8573, 0.8146], ["O", 0.7653, 0.1003, 0.7395], ["O", 0.5187, 0.3728, 0.6867], ["O", 0.0141, 0.0521, 0.9626], ["Mg", 0.3915, 0.7025, 0.7775], ["Ge", 0.6574, 0.1746, 0.9506], ["Mg", 0.1751, 0.1666, 0.646], ["O", 0.4949, 0.6613, 0.6757], ["O", 0.6999, 0.8435, 0.9591], ["O", 0.777, 0.8648, 0.7559], ["O", 0.4708, 0.1562, 0.7261], ["N", 0.0183, 0.9278, 0.7898], ["O", 0.6413, 0.2995, 0.6273], ["Ge", 0.7836, 0.921, 0.8499], ["O", 0.1506, 0.3342, 0.9624], ["Ge", 0.4199, 0.2008, 0.6942], ["O", 0.9741, 0.7255, 0.8388], ["Mg", 0.9938, 0.6546, 0.9357], ["Mg", 0.5099, 0.5268, 0.7024], ["Ge", 0.6427, 0.6711, 0.8079], ["Mg", 0.5834, 0.6781, 0.8767], ["Ge", 0.9631, 0.7492, 0.8029], ["O", 0.898, 0.3443, 0.8069], ["O", 0.5234, 0.8949, 0.7099], ["O", 0.9053, 0.0975, 0.846], ["O", 0.7647, 0.3672, 0.7341], ["Ge", 0.5931, 0.3006, 0.7467], ["O", 0.3893, 0.603, 0.7241], ["O", 0.7922, 0.1437, 0.9628], ["Ge", 0.9463, 0.2093, 0.875], ["O", 0.2409, 0.1392, 0.687], ["O", 0.9352, 0.1369, 0.786], ["O", 0.3685, 0.6903, 0.626], ["Ge", 0.2512, 0.4278, 0.8959], ["O", 0.1533, 0.8251, 0.6282], ["O", 0.3073, 0.166, 0.9619], ["N", 0.8654, 0.713, 0.9566], ["O", 0.2236, 0.4431, 0.7694], ["Ge", 0.0121, 0.842, 0.8676], ["O", 0.0302, 0.4303, 0.7249]]}, "definitions": "The barrier for holes is the channel's valence edge less the insulator's, and that for electrons is the insulator's conduction edge less the channel's. By our own rule, the glass's valence edge passes over one filled level for every 20 anions, which in oxides usually puts it 0.2 to 0.7 eV under the highest, and with nitrogen can put it further. Its conduction edge passes over up to as many empty levels that are spread over fewer than ten atoms.", "run_times": ["r²SCAN and HSE06 on the channel's crystal (4 atoms): 11 s on 16 vCPUs (Intel Xeon).", "melt, quench and vibrations of the glass with PET-MAD, 6 runs (121 atoms): 3,193 to 3,471 s each on 4 vCPUs (AMD EPYC).", "r²SCAN relaxation of the glass in the DFT code, 6 runs (121 atoms): 292 to 993 s each on 16 vCPUs (AMD EPYC, Intel Xeon).", "levels of the glass in the DFT code, once with HSE06 and twice with dielectric-dependent PBE0, 6 runs (121 atoms): 410 to 2,894 s each on 16 vCPUs (AMD EPYC, Intel Xeon).", "melt and quench of the insulator on the channel with PET-MAD, 10 runs (303 atoms): 1,592 to 7,774 s each on 16 vCPUs (AMD EPYC).", "r²SCAN relaxation of the stack in the DFT code, 10 runs (393 atoms): 361 to 806 s each on 16 vCPUs (AMD EPYC, Intel Xeon)."]}